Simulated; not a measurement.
{"formula": "Li3NbO4", "space_group": "P2/c", "property": "lattice thermal conductivity", "of": {"temperature_K": 300}, "method": {"name": "the phonons' Boltzmann equation with three-phonon, four-phonon and isotope scattering, and wave-like tunnelling between branches, on forces from r²SCAN", "program": "The DFT code, phono3py 4.13 and FourPhonon 1.3, with our own scripts for the force constants", "known_error": "In our test of r²SCAN near 300 K on 7 crystals with such strongly damped phonons, it was typically a factor of 1.4 from the measured value, and mostly too low."}, "notes": ["The crystal is taken as perfectly ordered, and any mixing of its elements on one kind of site, as in a solid solution, would usually lower the conductivity, and greatly if their masses differ widely.", "The conductivity is a mean over directions, for the perfect lattice as it is at 0 K, whether or not that survives to this temperature.", "The force constants were fitted to the forces in 86 randomly displaced supercells, with Born charges found by perturbation theory with r²SCAN.", "The strongest bonds set the cubic forces' share, which says little of a loosely held atom.", "The carriers' medians are weighted by the heat that each mode carries, and that of the free path needn't be the product of the other two. These medians follow whichever modes still carry the heat, so more scattering can raise them.", "Branches are counted from the lowest at each wavevector.", "The phonons' mesh has 567 wavevectors, and a listed mode's share of the heat is that of all its equivalent wavevectors together. The modes nearest Γ also stand for the longer waves that the mesh misses, so their shares, and those of the lowest frequencies, depend on the mesh.", "Tunnelling between branches is in the conductivity, and is left out of the shares of the heat and of the medians.", "The grains' walls are taken to scatter every phonon. The values by axis within one grain have the bulk crystal's tunnelling.", "An element's sites are numbered in the order in which the structure lists them.", "Wavevectors q are in the reciprocal axes of the conventional cell.", "The remaining notes are on the crystal's structure and ground state.", "In a wide-gap oxide of Ti, V, Nb, Ta, Mo or W, the gap in r²SCAN is typically 0 to 15% below the measured edge of absorption, by our tests."], "caution": "Some of these results are doubtful; see the notes after them.", "values": {"conductivity_W_per_m_K": 3.5, "conductivity_by_axis_W_per_m_K": {"a": 3.3, "b": 3.1, "c": 4.2}, "isotopically_pure_conductivity_W_per_m_K": 3.5, "conductivity_in_100_nm_grains_W_per_m_K": 2.8, "conductivity_by_axis_within_one_100_nm_grain_W_per_m_K": {"a": 2.7, "b": 2.4, "c": 3.4}, "frequency_below_which_heat_is_carried_in_100_nm_grains_cm-1": {"50%": 83, "90%": 395}, "percent_of_heat_by_the_lowest_three_branches_in_100_nm_grains": 74, "lattice_thermal_diffusivity_mm2_per_s": 1.0, "isochoric_heat_capacity_MJ_per_m3_K": 3.37, "heat_carriers": {"median_free_path_nm": 19, "median_speed_km_per_s": 4.3, "median_lifetime_ps": 3.9, "percent_of_heat_capacity_that_carries_half_the_heat": 0.4}, "frequency_below_which_heat_is_carried_cm-1": {"50%": 71, "90%": 309}, "percent_of_heat_by_frequency_cm-1": {"0 to 100": 71, "100 to 200": 14, "200 to 300": 5, "300 to 400": 3, "400 to 500": 2, "500 to 600": 2, "over 600": 4}, "percent_of_heat_by_branch": {"1": 18, "2": 39, "3": 23, "4": 4, "5": 1, "6": 0, "7 to 48": 15}, "modes_that_carry_the_most_heat": [{"branch": 2, "at": "q = (0, 1/7, 0)", "equivalent_wavevectors": 2, "frequency_cm-1": 38, "speed_km_per_s": 4.6, "lifetime_ps": 40, "percent_of_heat": 5.8}, {"branch": 3, "at": "q = (0, 0, 1/9)", "equivalent_wavevectors": 2, "frequency_cm-1": 63, "speed_km_per_s": 8.0, "lifetime_ps": 12, "percent_of_heat": 4.6}, {"branch": 2, "at": "q = (1/9, 0, −1/9)", "equivalent_wavevectors": 2, "frequency_cm-1": 41, "speed_km_per_s": 4.5, "lifetime_ps": 26, "percent_of_heat": 3.2}, {"branch": 3, "at": "q = (1/9, 0, 0)", "equivalent_wavevectors": 2, "frequency_cm-1": 54, "speed_km_per_s": 6.8, "lifetime_ps": 11, "percent_of_heat": 3.1}, {"branch": 2, "at": "q = (1/9, 1/7, 0)", "equivalent_wavevectors": 4, "frequency_cm-1": 50, "speed_km_per_s": 4.6, "lifetime_ps": 12, "percent_of_heat": 2.9}, {"branch": 2, "at": "q = (0, 1/7, 1/9)", "equivalent_wavevectors": 4, "frequency_cm-1": 52, "speed_km_per_s": 4.5, "lifetime_ps": 12, "percent_of_heat": 2.6}, {"branch": 3, "at": "q = (0, 1/7, 0)", "equivalent_wavevectors": 2, "frequency_cm-1": 54, "speed_km_per_s": 6.6, "lifetime_ps": 8.0, "percent_of_heat": 2.4}, {"branch": 3, "at": "q = (0, 1/7, 1/9)", "equivalent_wavevectors": 4, "frequency_cm-1": 75, "speed_km_per_s": 6.8, "lifetime_ps": 4.5, "percent_of_heat": 2.2}], "heat_capacity_weighted_anharmonic_linewidth_percent_of_frequency": 5.5, "that_linewidth_without_four_phonon_scattering_percent": 3.7, "cubic_forces_at_classical_thermal_displacements_percent_of_harmonic": 16, "four_phonon_percent_of_heat_carrying_phonons_scattering": 13, "tunnelling_percent_of_conductivity": 20}, "structure": {"cell": {"a": 5.11, "b": 6.009, "c": 5.109, "beta": 108.78}, "sites": [["Li", "2e", 0, 0.0884, 0.25], ["Li", "2e", 0, 0.6283, 0.25], ["Li", "2f", 0.5, 0.8713, 0.25], ["Nb", "2f", 0.5, 0.3416, 0.25], ["O", "4g", 0.257, 0.136, 0.0172], ["O", "4g", 0.2749, 0.3901, 0.4976]], "relaxed_in": "r²SCAN", "starting_structure": "a calculated one from the Open Quantum Materials Database"}, "ground_state": {"method": "r²SCAN", "program": "dft", "energy_above_hull_meV_per_atom": 6, "magnetic_order": "none"}, "notes_on_the_results": {"notes": ["The conductivity would be 14% higher without four-phonon scattering, and unchanged in the relaxation-time approximation.", "Our own correction for the longest sound waves, which phono3py's mesh samples poorly, gives 14% of the conductivity.", "Tunnelling isn't calculated again for the mean values without four-phonon scattering, with one isotope of each element and in grains, but is held at 0.70 W/(m K).", "By the fitted force constants, the lowest optical mode at Γ is 110 cm⁻¹, with 82% of its kinetic energy on Nb; and the lowest mode of the waves that double the cell, at q = (0, 1/2, 0), is 63 cm⁻¹, with 67% of its kinetic energy on Nb, 17% on O (15% on O1) and 16% on Li (11% on Li1).", "At 300 K its phonons are strongly damped. Heat then also shifts their frequencies, which is left out, and can change the value by a third or more.", "A separate calculation of its harmonic spectrum, by frozen waves, found no imaginary mode at its own wavevectors.", "The remaining notes are on the crystal's structure and ground state.", "The crystal lies 6 meV per atom above another structure of this formula, a measured one (COD 2009724) in space group I-43m."]}, "run_times": {"this_property": ["Drawing of randomly displaced supercells: 3 s on 4 vCPUs (AMD EPYC).", "r²SCAN single point, 48 runs: from 7 s (48 atoms, 4 k-points) to 23 s (80 atoms, 4 k-points) on 4 vCPUs (AMD EPYC), summing to 13 min.", "r²SCAN single point, 42 runs: from 7 s (64 atoms, 2×2×2 k-mesh) to 19 s (80 atoms, 12 k-points) on 16 vCPUs (AMD EPYC), summing to 6.9 min.", "r²SCAN DFPT permittivity and Born charges with their ground state (16 atoms, 60 k-points, further k-points of its own for the field's response): 8 s on 16 vCPUs (AMD EPYC).", "phono3py and FourPhonon, phonon Boltzmann transport with three-phonon scattering and randomly sampled four-phonon processes, after a fit of force constants to given forces (16 atoms, 567 three-phonon q-points): 7.2 min on 16 vCPUs (AMD EPYC).", "Together these used 4.6 vCPU-hours."]}}